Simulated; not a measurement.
{"formula": "ZrTi4Ni2", "space_group": "Cmmm", "property": "relaxed structure and formation energy", "method": {"name": "r²SCAN", "program": "dft", "known_error": "On alloys and other crystals with few anions or none in our tests, it missed measured formation enthalpies by 0.05 eV per atom and volumes by 1.5% on average. Its competing phases and elements may have used any of our builds. Put on one zero, their energies agreed within 0.13 meV per atom in nine of ten, but about one magnetic run in fifty ended in another state."}, "notes": ["A learned potential took the relaxation's first steps, and DFT finished it. No distortion of lower symmetry was looked for, except any that an order of spins or orbitals brings, so the crystal may be unstable against one.", "The hull is built from a list of measured and predicted phases of these elements, in the same method. Most of those were relaxed by a learned potential and then loosely by DFT, which in a few left the potential's cell as it was.", "In our tests the cohesive energies of 22 transition metals missed by 0.4 eV per atom on average, and a compound carries its elements' errors in proportion.", "The states at the Fermi level are averaged over about 0.1 eV.", "A label such as Ti1 counts that element's sites, in the structure's order.", "The formation energy is relative to ω-Zr (lower in r²SCAN than its usual form), ω-Ti (lower in r²SCAN than its usual form) and ferromagnetic fcc Ni.", "Our list of phases has no other structure of this formula, so none was compared."], "values": {"formation_energy_eV_per_atom": -0.171, "energy_above_hull_meV_per_atom": 83, "cohesive_energy_eV_per_atom": 4.99, "band_gap_eV": 0.0, "states_at_fermi_level_per_eV_per_atom": 1.11, "unenhanced_sommerfeld_coefficient_mJ_per_K2_per_mol_of_atoms": 2.61, "density_g_per_cm3": 5.82, "volume_Å3_per_atom": 16.32, "magnetic_order": "none", "dimensions_of_bonding": 3, "is_polar": false, "nearest_neighbours_Å": {"Ni–Ni": 2.21, "Ti–Ni": 2.43, "Zr–Ni": 3.1}, "neighbours": {"Zr": "8 Ni at 3.10 Å and 8 Ti (4 at 3.16 and 4 at 3.20 Å)", "Ti1": "2 Ni at 2.43 Å (115° apart), 8 Ti (2 at 2.81, 2 at 2.85 and 4 at 2.90 Å) and 2 Zr at 3.16 Å [cuboctahedron]", "Ti2": "2 Ni at 2.46 Å (113° apart), 8 Ti (2 at 2.78, 2 at 2.81 and 4 at 2.90 Å) and 2 Zr at 3.20 Å", "Ni": "1 Ni at 2.21 Å, 4 Ti (2 at 2.43 and 2 at 2.46 Å) and 4 Zr at 3.10 Å"}, "lowest_mixture_of_other_formulas": [{"formula": "Ti2Ni", "space_group": "Fd-3m", "share_of_atoms": 0.429, "formation_energy_eV_per_atom": -0.28, "structure_is_from": "the Materials Project"}, {"formula": "ZrTiNi", "space_group": "Pnma", "share_of_atoms": 0.429, "formation_energy_eV_per_atom": -0.313, "structure_is_by_analogy": true}, {"formula": "Ti", "share_of_atoms": 0.143}], "energy_above_that_mixture_meV_per_atom": 83}, "structure": {"cell": {"a": 4.104, "b": 13.579, "c": 4.099}, "sites": [["Zr", "2a", 0, 0, 0], ["Ti", "4i", 0, 0.3226, 0], ["Ti", "4j", 0, 0.1807, 0.5], ["Ni", "4j", 0, 0.4188, 0.5]], "relaxed_in": "r²SCAN", "before_relaxation": {"source": "a calculated one from the Alexandria database", "space_group": "Cmmm", "cell": {"a": 4.114, "b": 13.679, "c": 4.118}, "sites": [["Zr", "2a", 0, 0, 0], ["Ti", "4i", 0, 0.3216, 0], ["Ti", "4j", 0, 0.181, 0.5], ["Ni", "4j", 0, 0.4182, 0.5]]}}, "notes_on_the_results": {"notes": ["No lower state came from starting with parallel or opposed spins."]}, "run_times": {"relaxation_and_ground_state": ["The learned potential PET-OMat, first guess at the structure, which DFT may not use (7 atoms): 6 s on 4 vCPUs (AMD EPYC).", "r²SCAN single point, 17 runs: from 13 s (7 atoms, 280 k-points, light settings) to 63 s (14 atoms, 144 k-points, spin-polarised, light settings) on 4 vCPUs (Intel Xeon), summing to 9.9 min.", "r²SCAN single point, 2 runs (14 atoms, 144 k-points, spin-polarised, light settings): 22 to 27 s each on 16 vCPUs (Intel Xeon).", "r²SCAN relaxation (7 atoms, 336 k-points, 6 steps): 7 s on 16 vCPUs (AMD EPYC).", "r²SCAN single point with band energies (7 atoms, 400 k-points, bands at 302 k-points): 15 s on 16 vCPUs (Intel Xeon).", "Together these used 59 vCPU-minutes."]}}